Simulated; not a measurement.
{"formula": "Ru2Si3", "space_group": "Pbcn", "property": "relaxed structure and ground state", "method": {"name": "AM05", "program": "VASP 6.6.1", "in_general": "The crystal is relaxed with density functional theory in VASP, a plane-wave PAW code, using AM05, a GGA functional, with spin. DFT starts from a learned potential's guess (PET-MAD or PET-OMat) where that lies near the starting structure, and from the starting structure too where the guess goes far. A few collinear magnetic orders are tried wherever a moment survives, and the relaxation keeps the starting symmetry unless such an order lowers it. All this is at 0 K, for perfectly ordered crystals, without zero-point energy, spin–orbit coupling, a Hubbard U or long-range dispersion forces. VASP gives the energies, forces and stresses, and our own optimiser moves the atoms and the cell, with the stress corrected for the finite cutoff."}, "structure": {"cell": {"a": 10.988, "b": 8.928, "c": 5.504}, "sites": [["Ru", "4c", 0, 0.0411, 0.25], ["Ru", "4c", 0, 0.5751, 0.25], ["Ru", "8d", 0.2463, 0.1873, 0.2347], ["Si", "8d", 0.0733, 0.2069, 0.9432], ["Si", "8d", 0.1299, 0.3921, 0.3926], ["Si", "8d", 0.1806, 0.0627, 0.5859]], "relaxed_in": "AM05", "starting_structure": "a calculated one from the Materials Project", "before_relaxation": {"space_group": "Pbcn", "cell": {"a": 11.091, "b": 8.951, "c": 5.543}, "sites": [["Ru", "4c", 0, 0.0399, 0.25], ["Ru", "4c", 0, 0.5762, 0.25], ["Ru", "8d", 0.2456, 0.1878, 0.2369], ["Si", "8d", 0.0741, 0.2056, 0.9418], ["Si", "8d", 0.1321, 0.3962, 0.3963], ["Si", "8d", 0.1797, 0.0628, 0.5868]]}}, "values": {"volume_Å3_per_atom": 13.5, "density_g_per_cm3": 7.05, "formation_energy_eV_per_atom": -0.723, "band_gap_eV": 0.55, "least_direct_gap_eV": 0.55, "magnetic_order": "none"}, "notes_on_the_results": {"notes": ["Relaxed Ru₂Si₃: space group Pbcn, 40 atoms in the primitive cell, 13.50 Å³ per atom, 7.05 g/cm³", "Neighbours: Ru1 has 8 Si at 2.37 to 2.72 Å and 4 Ru (2 at 2.85 and 2 at 3.01 Å). Ru2 has 6 Si (2 at 2.31, 2 at 2.36 and 2 at 2.45 Å) and 4 Ru (2 at 2.96 and 2 at 3.06 Å). Ru3 has 7 Si at 2.34 to 2.51 Å and 4 Ru (1 at 2.96, 2 at 2.97 and 1 at 3.01 Å). Si1 has 5 Ru at 2.36 to 2.58 Å and 3 Si (1 at 2.63, 1 at 2.67 and 1 at 2.79 Å). Si2 has 4 Ru at 2.31 to 2.45 Å and 2 Si at 2.71 and 2.79 Å. Si3 has 5 Ru at 2.34 to 2.72 Å and 4 Si (1 at 2.63, 1 at 2.71 and 2 at 2.79 Å).", "Formation energy: −0.723 eV per atom, from hcp Ru (space group P6_3/mmc) and Si (space group Fd-3m).", "Magnetism: no moments survive from a start with parallel spins.", "Band gap (AM05): 0.55 eV, direct, at Γ."]}, "run_times": {"this_calculation": ["The learned potential PET-MAD, first guess at the structure, which DFT may not use (40 atoms): 13 s on 4 vCPUs (AMD EPYC).", "VASP, AM05 single point, 3 runs (40 atoms): from 4.0 min (8 k-points, spin-polarised, light settings) to 4.7 min (64 k-points) on 32 vCPUs, summing to 13 min.", "The learned potential PET-OMat, finite-difference Hessian to precondition DFT's relaxation (40 atoms): 16 s on 4 vCPUs (AMD EPYC).", "VASP, AM05 relaxation (40 atoms, 24 k-points, 4 steps): 7.3 min on 32 vCPUs (Intel Xeon).", "VASP, AM05 single point with band energies (40 atoms, 54 k-points, bands at 72 k-points): 10 min on 32 vCPUs (Intel Xeon).", "Together these used 17 vCPU-hours."]}}